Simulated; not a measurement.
{"formula": "LaPd10Pt2", "space_group": "Fmmm", "property": "Bader charges", "method": {"name": "r²SCAN, with Bader's analysis of the density", "program": "our DFT code", "known_error": "In our tests on over 100 crystals, our DFT code's and VASP's mean charges of an element differed by 0.01 e in the median, and by about 0.3 e at most, in perchlorates, where our DFT code's match a calculation with all the electrons."}, "notes": ["Sites are numbered by element in the order of the structure's list, and are given only where an element's atoms differ by 0.05 e or more.", "A Bader charge is not an oxidation state: in a salt it's usually smaller, and in an alloy it also counts how the atoms share the space.", "Our own script averages the atoms' charges, and gives any maximum of the density on a bond between two like atoms of a non-metal or metalloid to those atoms.", "Electrons between the atoms, as in an electride, count as an atom's unless the density has a maximum there.", "The values leave out spin–orbit coupling."], "structure": {"cell": {"a": 5.268, "b": 12.817, "c": 12.846}, "sites": [["La", "4a", 0, 0, 0], ["Pd", "8e", 0.25, 0.25, 0], ["Pd", "16m", 0, 0.1106, 0.3897], ["Pd", "16m", 0, 0.175, 0.1748], ["Pt", "8d", 0.25, 0, 0.25]], "relaxed_in": "r²SCAN", "starting_structure": "a calculated one from the Alexandria database"}, "values": {"mean_charges_e": {"La": 1.76, "Pd": -0.11, "Pt": -0.31}, "charges_of_unlike_sites_e": {"Pd1": -0.16, "Pd2": -0.15, "Pd3": -0.06}, "mean_basin_volumes_Å3": {"La": 20.1, "Pd": 16.3, "Pt": 17.0}}, "ground_state": {"method": "r²SCAN", "program": "our DFT code", "energy_above_hull_meV_per_atom": 38, "magnetic_order": "none"}, "run_times": {"this_property": ["Our DFT code, r²SCAN single point with Bader charges (13 atoms, 384 k-points): 15 s on 16 vCPUs (Intel Xeon)."]}}